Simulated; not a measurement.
{"series": "A free film of antipolar orthorhombic (Pbca) HfO2 with (201) faces, 8 layers of cations thick, at its crystal's own lattice, with both faces ended alike", "what_changes": "the ending", "about": "These values are gathered from the members' own records, and the series may have further members that aren't given here. A pair of members is compared in the methods that have both. The methods disagree on it if two put it in opposite orders, each by more than any stated margin, and it's otherwise too close to tell if one is within that margin. Signs are counted likewise. A percentage is null where the mean size is within the margin. Agreement between methods doesn't show that they're right.", "quantities": [{"quantity": "the film's gap, in eV", "methods_and_checks": [{"for": ["bare"], "about": "Single points, in VASP unless another code is named, on r²SCAN+rVV10 structures that the learned potential PET-MAD searched, at 0 K with static nuclei. One-shot HSE06 is HSE06's energy and levels on r²SCAN+rVV10's orbitals, without self-consistency. The crystals' ionisation energies in HSE06, one-shot or self-consistent, against 9 from photoemission on oxides and GaN: 7% off on average (our mark is 10%), and 3 are too large in size; the changes between them are 71% off (mark 50%), and 24 of 27 go the right way. This missed our marks. A search with twice the effort, from another seed, found a lower form, by over 0.02 J/m², in 0 of 40 bare films that keep their phase. The largest gain was 0.00 J/m², or 0% of their mean surface energy. The records give the forms so found, but a film with no such start may have missed as much. One-shot gaps are wider than self-consistent ones by 10% in TiO2, 32% in CeO2, and within 5% of them in our other compounds that had both."}, {"for": ["3 × (H2O taken up) on each face", "6 × (H2O taken up) on each face"], "about": "Single points, in VASP unless another code is named, on r²SCAN+rVV10 structures that the learned potential PET-MAD searched, at 0 K with static nuclei. One-shot HSE06 is HSE06's energy and levels on r²SCAN+rVV10's orbitals, without self-consistency. The crystals' ionisation energies in HSE06, one-shot or self-consistent, against 9 from photoemission on oxides and GaN: 7% off on average (our mark is 10%), and 3 are too large in size; the changes between them are 71% off (mark 50%), and 24 of 27 go the right way. This missed our marks. A search with twice the effort, from another seed, found a lower form, by over 0.02 J/m², in 3 of 34 films with an ending or moved ions that keep their phase. The largest gain was 0.09 J/m², or 8% of their mean surface energy. The records give the forms so found, but a film with no such start may have missed as much. With hydrogen on the faces, the levels depend on which of several nearly tied arrangements is lowest. In 33 of our first 94 watered films with several forms, those within 0.1 eV of each other differed by over 0.5 eV in the vacuum's step, and by up to 1.9 eV, or 30% of an ionisation energy. One-shot gaps are wider than self-consistent ones by 10% in TiO2, 32% in CeO2, and within 5% of them in our other compounds that had both."}], "members": [{"member": "bare", "r²SCAN+rVV10": 4.23, "one-shot HSE06": 5.27}, {"member": "3 × (H2O taken up) on each face", "r²SCAN+rVV10": 4.74, "one-shot HSE06": 6.02}, {"member": "6 × (H2O taken up) on each face", "note": "Some of its molecules are on no cation, and its levels depend on how those are turned, so they aren't compared."}], "agreement": {"margin": 0.05, "one-shot HSE06 against r²SCAN+rVV10": {"on_each_member's_sign": {"agree": 2, "disagree": 0}, "on_each_pair's_order": {"agree": 1, "disagree": 0}, "mean_difference": 1.16, "mean_absolute_difference_as_percent_of_the_mean_size": 25.9, "mean_absolute_difference_in_changes_between_members_as_percent_of_their_mean_size": 47.1}}}, {"quantity": "the crystal's ionisation energy through the film's faces, as their mean, in eV", "methods_and_checks": [{"for": ["bare"], "about": "Single points, in VASP unless another code is named, on r²SCAN+rVV10 structures that the learned potential PET-MAD searched, at 0 K with static nuclei. One-shot HSE06 is HSE06's energy and levels on r²SCAN+rVV10's orbitals, without self-consistency. The crystals' ionisation energies in HSE06, one-shot or self-consistent, against 9 from photoemission on oxides and GaN: 7% off on average (our mark is 10%), and 3 are too large in size; the changes between them are 71% off (mark 50%), and 24 of 27 go the right way. This missed our marks. A search with twice the effort, from another seed, found a lower form, by over 0.02 J/m², in 0 of 40 bare films that keep their phase. The largest gain was 0.00 J/m², or 0% of their mean surface energy. The records give the forms so found, but a film with no such start may have missed as much. One-shot gaps are wider than self-consistent ones by 10% in TiO2, 32% in CeO2, and within 5% of them in our other compounds that had both."}, {"for": ["3 × (H2O taken up) on each face", "6 × (H2O taken up) on each face"], "about": "Single points, in VASP unless another code is named, on r²SCAN+rVV10 structures that the learned potential PET-MAD searched, at 0 K with static nuclei. One-shot HSE06 is HSE06's energy and levels on r²SCAN+rVV10's orbitals, without self-consistency. The crystals' ionisation energies in HSE06, one-shot or self-consistent, against 9 from photoemission on oxides and GaN: 7% off on average (our mark is 10%), and 3 are too large in size; the changes between them are 71% off (mark 50%), and 24 of 27 go the right way. This missed our marks. A search with twice the effort, from another seed, found a lower form, by over 0.02 J/m², in 3 of 34 films with an ending or moved ions that keep their phase. The largest gain was 0.09 J/m², or 8% of their mean surface energy. The records give the forms so found, but a film with no such start may have missed as much. With hydrogen on the faces, the levels depend on which of several nearly tied arrangements is lowest. In 33 of our first 94 watered films with several forms, those within 0.1 eV of each other differed by over 0.5 eV in the vacuum's step, and by up to 1.9 eV, or 30% of an ionisation energy. One-shot gaps are wider than self-consistent ones by 10% in TiO2, 32% in CeO2, and within 5% of them in our other compounds that had both."}], "members": [{"member": "bare", "r²SCAN+rVV10": 6.53, "one-shot HSE06": 7.28}, {"member": "3 × (H2O taken up) on each face", "r²SCAN+rVV10": 7.2, "one-shot HSE06": 7.96}, {"member": "6 × (H2O taken up) on each face", "note": "Some of its molecules are on no cation, and its levels depend on how those are turned, so they aren't compared."}], "agreement": {"margin": 0.05, "one-shot HSE06 against r²SCAN+rVV10": {"on_each_member's_sign": {"agree": 2, "disagree": 0}, "on_each_pair's_order": {"agree": 1, "disagree": 0}, "mean_difference": 0.755, "mean_absolute_difference_as_percent_of_the_mean_size": 11.0, "mean_absolute_difference_in_changes_between_members_as_percent_of_their_mean_size": 1.5}}}, {"quantity": "the mean surface stress, in N/m", "methods_and_checks": [{"for": ["bare"], "about": "Single points, in VASP unless another code is named, on r²SCAN+rVV10 structures that the learned potential PET-MAD searched, at 0 K with static nuclei. One-shot HSE06 is HSE06's energy and levels on r²SCAN+rVV10's orbitals, without self-consistency. It hasn't been checked against measurements. A search with twice the effort, from another seed, found a lower form, by over 0.02 J/m², in 0 of 40 bare films that keep their phase. The largest gain was 0.00 J/m², or 0% of their mean surface energy. The records give the forms so found, but a film with no such start may have missed as much."}, {"for": ["3 × (H2O taken up) on each face", "6 × (H2O taken up) on each face"], "about": "Single points, in VASP unless another code is named, on r²SCAN+rVV10 structures that the learned potential PET-MAD searched, at 0 K with static nuclei. One-shot HSE06 is HSE06's energy and levels on r²SCAN+rVV10's orbitals, without self-consistency. It hasn't been checked against measurements. A search with twice the effort, from another seed, found a lower form, by over 0.02 J/m², in 3 of 34 films with an ending or moved ions that keep their phase. The largest gain was 0.09 J/m², or 8% of their mean surface energy. The records give the forms so found, but a film with no such start may have missed as much."}], "members": [{"member": "bare", "r²SCAN+rVV10": 3.29}, {"member": "3 × (H2O taken up) on each face", "r²SCAN+rVV10": 0.15}, {"member": "6 × (H2O taken up) on each face", "note": "Some of its molecules are on no cation, and its levels depend on how those are turned, so they aren't compared.", "r²SCAN+rVV10": 0.0}]}, {"quantity": "the mean surface energy of its two faces, against free H2O at 0 K, in J/m²", "methods_and_checks": ["Single points, in VASP unless another code is named, on r²SCAN+rVV10 structures that the learned potential PET-MAD searched, at 0 K with static nuclei. One-shot HSE06 is HSE06's energy and levels on r²SCAN+rVV10's orbitals, without self-consistency. r²SCAN+rVV10's adsorption energies of water, with no vibrations, against 10 heats measured on oxides' powders: 39% off on average (our mark is 25%), and 10 are too large in size; the changes between them are 59% off (mark 50%), and 26 of 33 go the right way. This missed our marks. r²SCAN+rVV10's adsorption energies of water and ammonia, with no vibrations, against 6 from thermal desorption off single faces of TiO2 and MgO: 24% off on average (our mark is 25%), and 5 are too large in size; the changes between them are 40% off (mark 50%), and 6 of 6 go the right way. This met our marks. r²SCAN+rVV10's surface energies with water, against 7 measured on powders: 62% off on average (our mark is 25%), and 0 are too large in size; the changes between them are 92% off (mark 50%), and 13 of 17 go the right way. This missed our marks. A search with twice the effort, from another seed, found a lower form, by over 0.02 J/m², in 3 of 34 films with an ending or moved ions that keep their phase. The largest gain was 0.09 J/m², or 8% of their mean surface energy. The records give the forms so found, but a film with no such start may have missed as much."], "members": [{"member": "3 × (H2O taken up) on each face", "r²SCAN+rVV10": 0.724, "r²SCAN": 0.544, "PBEsol": 0.486, "LDA": 0.489, "one-shot HSE06": 0.491}, {"member": "6 × (H2O taken up) on each face", "note": "Some of its molecules are on no cation, and its levels depend on how those are turned, so they aren't compared.", "r²SCAN+rVV10": -0.052, "r²SCAN": -0.127, "PBEsol": -0.192, "LDA": -0.444, "one-shot HSE06": -0.047}], "agreement": {"margin": 0.02, "all methods": {"on_each_member's_sign": {"agree": 2, "disagree": 0}, "on_each_pair's_order": {"agree": 1, "disagree": 0}}, "r²SCAN against r²SCAN+rVV10": {"on_each_member's_sign": {"agree": 2, "disagree": 0}, "on_each_pair's_order": {"agree": 1, "disagree": 0}, "mean_difference": -0.127, "mean_absolute_difference_as_percent_of_the_mean_size": 32.9, "mean_absolute_difference_in_changes_between_members_as_percent_of_their_mean_size": 13.5}, "PBEsol against r²SCAN+rVV10": {"on_each_member's_sign": {"agree": 2, "disagree": 0}, "on_each_pair's_order": {"agree": 1, "disagree": 0}, "mean_difference": -0.189, "mean_absolute_difference_as_percent_of_the_mean_size": 48.7, "mean_absolute_difference_in_changes_between_members_as_percent_of_their_mean_size": 12.6}, "LDA against r²SCAN+rVV10": {"on_each_member's_sign": {"agree": 2, "disagree": 0}, "on_each_pair's_order": {"agree": 1, "disagree": 0}, "mean_difference": -0.314, "mean_absolute_difference_as_percent_of_the_mean_size": 80.8, "mean_absolute_difference_in_changes_between_members_as_percent_of_their_mean_size": 20.2}, "one-shot HSE06 against r²SCAN+rVV10": {"on_each_member's_sign": {"agree": 2, "disagree": 0}, "on_each_pair's_order": {"agree": 1, "disagree": 0}, "mean_difference": -0.114, "mean_absolute_difference_as_percent_of_the_mean_size": 30.7, "mean_absolute_difference_in_changes_between_members_as_percent_of_their_mean_size": 30.7}}}, {"quantity": "the film's energy over the compound's usual crystal, against free H2O at 0 K, in meV per cation", "methods_and_checks": ["Single points, in VASP unless another code is named, on r²SCAN+rVV10 structures that the learned potential PET-MAD searched, at 0 K with static nuclei. One-shot HSE06 is HSE06's energy and levels on r²SCAN+rVV10's orbitals, without self-consistency. r²SCAN+rVV10's adsorption energies of water, with no vibrations, against 10 heats measured on oxides' powders: 39% off on average (our mark is 25%), and 10 are too large in size; the changes between them are 59% off (mark 50%), and 26 of 33 go the right way. This missed our marks. r²SCAN+rVV10's adsorption energies of water and ammonia, with no vibrations, against 6 from thermal desorption off single faces of TiO2 and MgO: 24% off on average (our mark is 25%), and 5 are too large in size; the changes between them are 40% off (mark 50%), and 6 of 6 go the right way. This met our marks. r²SCAN+rVV10's surface energies with water, against 7 measured on powders: 62% off on average (our mark is 25%), and 0 are too large in size; the changes between them are 92% off (mark 50%), and 13 of 17 go the right way. This missed our marks. A search with twice the effort, from another seed, found a lower form, by over 0.02 J/m², in 3 of 34 films with an ending or moved ions that keep their phase. The largest gain was 0.09 J/m², or 8% of their mean surface energy. The records give the forms so found, but a film with no such start may have missed as much."], "members": [{"member": "3 × (H2O taken up) on each face", "r²SCAN+rVV10": 233.0, "r²SCAN": 201.3, "PBEsol": 182.5, "LDA": 170.1, "one-shot HSE06": 198.5}, {"member": "6 × (H2O taken up) on each face", "note": "Some of its molecules are on no cation, and its levels depend on how those are turned, so they aren't compared.", "r²SCAN+rVV10": 9.1, "r²SCAN": 7.6, "PBEsol": -13.2, "LDA": -99.3, "one-shot HSE06": 43.4}], "agreement": {"margin": 3.0, "all methods": {"on_each_member's_sign": {"agree": 1, "disagree": 1}, "on_each_pair's_order": {"agree": 1, "disagree": 0}}, "r²SCAN against r²SCAN+rVV10": {"on_each_member's_sign": {"agree": 2, "disagree": 0}, "on_each_pair's_order": {"agree": 1, "disagree": 0}, "mean_difference": -16.6, "mean_absolute_difference_as_percent_of_the_mean_size": 13.7, "mean_absolute_difference_in_changes_between_members_as_percent_of_their_mean_size": 13.5}, "PBEsol against r²SCAN+rVV10": {"on_each_member's_sign": {"agree": 1, "disagree": 1}, "on_each_pair's_order": {"agree": 1, "disagree": 0}, "mean_difference": -36.4, "mean_absolute_difference_as_percent_of_the_mean_size": 30.1, "mean_absolute_difference_in_changes_between_members_as_percent_of_their_mean_size": 12.6}, "LDA against r²SCAN+rVV10": {"on_each_member's_sign": {"agree": 1, "disagree": 1}, "on_each_pair's_order": {"agree": 1, "disagree": 0}, "mean_difference": -85.7, "mean_absolute_difference_as_percent_of_the_mean_size": 70.8, "mean_absolute_difference_in_changes_between_members_as_percent_of_their_mean_size": 20.3}, "one-shot HSE06 against r²SCAN+rVV10": {"on_each_member's_sign": {"agree": 2, "disagree": 0}, "on_each_pair's_order": {"agree": 1, "disagree": 0}, "mean_difference": -0.1, "mean_absolute_difference_as_percent_of_the_mean_size": 28.4, "mean_absolute_difference_in_changes_between_members_as_percent_of_their_mean_size": 30.7}}}, {"quantity": "the energy of the change from the bare film, against free H2O at 0 K, in eV for each (H2O taken up)", "methods_and_checks": ["Single points, in VASP unless another code is named, on r²SCAN+rVV10 structures that the learned potential PET-MAD searched, at 0 K with static nuclei. One-shot HSE06 is HSE06's energy and levels on r²SCAN+rVV10's orbitals, without self-consistency. r²SCAN+rVV10's adsorption energies of water, with no vibrations, against 10 heats measured on oxides' powders: 39% off on average (our mark is 25%), and 10 are too large in size; the changes between them are 59% off (mark 50%), and 26 of 33 go the right way. This missed our marks. r²SCAN+rVV10's adsorption energies of water and ammonia, with no vibrations, against 6 from thermal desorption off single faces of TiO2 and MgO: 24% off on average (our mark is 25%), and 5 are too large in size; the changes between them are 40% off (mark 50%), and 6 of 6 go the right way. This met our marks. r²SCAN+rVV10's surface energies with water, against 7 measured on powders: 62% off on average (our mark is 25%), and 0 are too large in size; the changes between them are 92% off (mark 50%), and 13 of 17 go the right way. This missed our marks. A search with twice the effort, from another seed, found a lower form, by over 0.02 J/m², in 3 of 34 films with an ending or moved ions that keep their phase. The largest gain was 0.09 J/m², or 8% of their mean surface energy. The records give the forms so found, but a film with no such start may have missed as much."], "members": [{"member": "3 × (H2O taken up) on each face", "r²SCAN+rVV10": -1.948, "r²SCAN": -1.83, "PBEsol": -1.73, "LDA": -2.099, "one-shot HSE06": -1.703}, {"member": "6 × (H2O taken up) on each face", "note": "Some of its molecules are on no cation, and its levels depend on how those are turned, so they aren't compared.", "r²SCAN+rVV10": -1.571, "r²SCAN": -1.432, "PBEsol": -1.387, "LDA": -1.768, "one-shot HSE06": -1.265}], "agreement": {"margin": 0.03, "all methods": {"on_each_member's_sign": {"agree": 2, "disagree": 0}, "on_each_pair's_order": {"agree": 1, "disagree": 0}}, "r²SCAN against r²SCAN+rVV10": {"on_each_member's_sign": {"agree": 2, "disagree": 0}, "on_each_pair's_order": {"agree": 1, "disagree": 0}, "mean_difference": 0.128, "mean_absolute_difference_as_percent_of_the_mean_size": 7.3, "mean_absolute_difference_in_changes_between_members_as_percent_of_their_mean_size": 5.6}, "PBEsol against r²SCAN+rVV10": {"on_each_member's_sign": {"agree": 2, "disagree": 0}, "on_each_pair's_order": {"agree": 1, "disagree": 0}, "mean_difference": 0.201, "mean_absolute_difference_as_percent_of_the_mean_size": 11.4, "mean_absolute_difference_in_changes_between_members_as_percent_of_their_mean_size": 9.0}, "LDA against r²SCAN+rVV10": {"on_each_member's_sign": {"agree": 2, "disagree": 0}, "on_each_pair's_order": {"agree": 1, "disagree": 0}, "mean_difference": -0.174, "mean_absolute_difference_as_percent_of_the_mean_size": 9.9, "mean_absolute_difference_in_changes_between_members_as_percent_of_their_mean_size": 12.2}, "one-shot HSE06 against r²SCAN+rVV10": {"on_each_member's_sign": {"agree": 2, "disagree": 0}, "on_each_pair's_order": {"agree": 1, "disagree": 0}, "mean_difference": 0.275, "mean_absolute_difference_as_percent_of_the_mean_size": 15.7, "mean_absolute_difference_in_changes_between_members_as_percent_of_their_mean_size": 16.2}}}]}